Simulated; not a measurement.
{"formula": "C24H36N10Ni", "space_group": "P-1", "property": "refractive index and optical absorption", "method": {"name": "r²SCAN+rVV10 by independent particles, moved to HSE06's gap, without excitons, local fields, phonons or spin–orbit coupling", "program": "dft", "known_error": "In our tests on three crystals of molecules or rare-gas atoms the refractive index was 6 to 9% too high, partly because their relaxed cells are denser than the measured ones."}, "notes": ["The onsets rest on HSE06's gap, which is too narrow in such crystals, and leave out excitons, which lower a real edge and so take back much of that error, or reverse it. In our two tests, that gap lay 0.3 and 0.4 eV above the measured edge of absorption.", "Coordinates of k are in the reciprocal axes of the conventional cell.", "The remaining notes are on the crystal's structure and ground state.", "In a crystal of molecules, the gap in r²SCAN+rVV10 was typically 35 to 45% narrower than by G₀W₀ in our tests."], "caution": "Some of these results are doubtful; see the notes after them.", "structure": {"cell": {"a": 5.968, "b": 9.6, "c": 11.131, "alpha": 81.21, "beta": 78.6, "gamma": 76.17}, "sites": [["Ni", "1a", 0, 0, 0], ["C", "2i", 0.0262, 0.3323, 0.6525], ["C", "2i", 0.0402, 0.7808, 0.2656], ["C", "2i", 0.0863, 0.1448, 0.3533], ["C", "2i", 0.1104, 0.0821, 0.7421], ["C", "2i", 0.1636, 0.8323, 0.8039], ["C", "2i", 0.243, 0.3136, 0.5754], ["C", "2i", 0.25, 0.6522, 0.6594], ["C", "2i", 0.2692, 0.4269, 0.0861], ["C", "2i", 0.2918, 0.284, 0.919], ["C", "2i", 0.3261, 0.064, 0.6611], ["C", "2i", 0.3917, 0.1776, 0.58], ["C", "2i", 0.3996, 0.7786, 0.9539], ["N", "2i", 0.0566, 0.9694, 0.8307], ["N", "2i", 0.119, 0.7883, 0.7019], ["N", "2i", 0.3036, 0.8974, 0.0073], ["N", "2i", 0.3075, 0.7359, 0.8669], ["N", "2i", 0.407, 0.3146, 0.0116], ["H", "2i", 0.0383, 0.1146, 0.4523], ["H", "2i", 0.093, 0.5627, 0.3501], ["H", "2i", 0.1098, 0.3947, 0.1381], ["H", "2i", 0.1795, 0.3841, 0.8865], ["H", "2i", 0.2014, 0.2212, 0.342], ["H", "2i", 0.1808, 0.0495, 0.3091], ["H", "2i", 0.2066, 0.7626, 0.2043], ["H", "2i", 0.1856, 0.5599, 0.7128], ["H", "2i", 0.2946, 0.4032, 0.5133], ["H", "2i", 0.2332, 0.6541, 0.5632], ["H", "2i", 0.1824, 0.2043, 0.9553], ["H", "2i", 0.2198, 0.5258, 0.0254], ["H", "2i", 0.3726, 0.4463, 0.1494], ["H", "2i", 0.3915, 0.919, 0.0688], ["H", "2i", 0.4165, 0.2443, 0.8393], ["H", "2i", 0.4335, 0.6372, 0.6671], ["H", "2i", 0.4455, 0.9595, 0.6652], ["H", "2i", 0.5616, 0.1592, 0.5209]], "relaxed_in": "r²SCAN+rVV10", "starting_structure": "a measured one from the Crystallography Open Database"}, "values": {"refractive_index_at_long_wavelengths": 1.74, "electronic_permittivity": 3.02, "refractive_index_at_589_nm": 1.78, "refractive_index_at_589_nm_by_polarisation": {"at 36° from a": 1.69, "at 41° from c": 1.77, "at 40° from b": 1.86}, "birefringence_at_long_wavelengths": 0.15, "birefringence_at_589_nm": 0.167, "abbe_number": 26, "onset_of_direct_absorption_at_1_per_μm_eV": 3.87, "onset_above_band_gap_eV": 0.18, "onset_of_direct_absorption_at_10_per_μm_eV": 4.52, "direct_absorption_at_589_nm_per_μm": 0, "efficiency_of_an_ideal_solar_cell_0.5_μm_thick_by_direct_absorption_percent": 0.1}, "ground_state": {"method": "r²SCAN+rVV10", "program": "dft", "energy_above_hull_meV_per_atom": 159, "magnetic_order": "none"}, "notes_on_the_results": {"notes": ["Every transition is moved up by 1.69 eV, which makes the least direct gap 3.77 eV, as in HSE06. The band gap in HSE06 is 3.70 eV, and without phonons nothing is absorbed between the two.", "The transition across r²SCAN+rVV10's least direct gap, at the zone-boundary point k = (0.5, 0.5, 0.5), is forbidden or nearly so: its Kane energy 2|p|²/m is under 0.01 eV. The first transition at that point whose mean Kane energy is 1 eV or more lies 2.30 eV higher.", "Some polarisation reaches 1 per μm at 3.83 eV, but from 4.01 to 4.39 eV none does, and only at 4.53 eV do they all. The first polarisation lies at 23° from a and the last at 43° from c, 35° apart. In between, the strongest absorption falls back to 0.00 per μm, at 4.33 eV.", "Up to 11 eV, the mean ε₂, smoothed by 0.1 eV, has peaks of 2.5 at 4.6 eV, 1.6 at 5.3 eV, 3.5 at 6.1 eV and 3.6 at 7.0 eV.", "A weaker band lies below the main absorption, and the onset at 1 per μm may be either's.", "The remaining notes are on the crystal's structure and ground state.", "Its volume ends 6% smaller than in the measured structure from which it began. The calculation leaves out thermal and zero-point expansion."]}, "run_times": {"this_property": ["HSE06 single point with band energies (71 atoms, 18 k-points, bands at 7 k-points): 32 s on 32 vCPUs (AMD EPYC).", "r²SCAN+rVV10 single point with independent-particle optics (71 atoms, 30 k-points, 262 bands, k·p interpolation between the k-points): 48 s on 16 vCPUs (AMD EPYC).", "r²SCAN+rVV10 single point with independent-particle optics (71 atoms, 30 k-points, 1 k-point for the optics, 94 empty bands): 34 s on 16 vCPUs (AMD EPYC).", "Together these used 39 vCPU-minutes."]}}